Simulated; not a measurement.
{"property": "capture of carriers at a defect's level", "host": "β-Ga₂O₃", "formula": "Ga2O3", "space_group": "C2/m", "defect": "Ca on a site of Ga next to Fe on a site of Ga", "symbol": "Ca_Ga–Fe_Ga", "level": "(0/-1)", "lies_on": "site 2 of Ga's 2 kinds (6 O at a mean 2.00 Å in the crystal) and site 2 of Ga's 2 kinds (6 O at a mean 2.00 Å in the crystal)", "series": ["Capture at the levels of Ca_Ga–Fe_Ga in β-Ga₂O₃", "Capture at the (0/-1) level of Ca_Ga in β-Ga₂O₃, alone and with a neighbouring defect", "Capture at the (0/-1) level of Fe_Ga in β-Ga₂O₃, alone and with a neighbouring defect"], "method": "Every value is calculated by DFT, and not measured, in our plane-wave PAW DFT code. Each is under its method's name: the screened hybrid HSE06; DD-r²SCAN, which is r²SCAN with a share of 1/ε∞ = 0.265 of unscreened exact exchange; the middle-range hybrid HISS; or plain r²SCAN, whose gap is too narrow. The cell has 170 sites, on r²SCAN's lattice, with one mean-value k-point and smooth cutoffs centred on 510 eV (HSE06 and HISS) and 540 eV (DD-r²SCAN and r²SCAN). Each charge's start came from a search of many sites, shapes and spins in r²SCAN and HSE06, on an earlier build. HSE06 relaxed those starts. To find two states that a downhill path joins, one charge's structure is then given the other charge and relaxed. Each method relaxed both states at those spins, and followed each along the line through the minima, with closed shells kept unpolarised. Lower electronic states were searched for at both minima's structures, and not at the other points. The points take a looser SCF tolerance than the default, which moved a test's energy by under 0.2 meV. Where the carrier leaves its orbital on the defect, the difference of the two curves is extended as a straight line. Levels have Kumagai and Oba's correction (Phys. Rev. B 89, 195205), and count from that method's own band edges. The ions beyond the cell are added, as a second vibration that a point charge displaces, to the relaxation energies, Huang–Rhys factors, light, barriers and cross-sections. Cross-sections follow Alkauskas, Yan and Van de Walle (Phys. Rev. B 90, 075202), on each method's anharmonic curves. All take HSE06's electron–phonon coupling with the bands within 26 meV of the edge, uncorrected for the cell's charge, and a point charge's Sommerfeld factor at HSE06's harmonic mean mass. That analysis is by our own code. There is no spin–orbit coupling, dispersion term, vibrational entropy or narrowing of the gap by vibrations.", "lab_check": {"result": "This kind missed most of the marks that were set before it was compared with measurements. Only its levels passed. The figures are HSE06's, mostly for Si, Ge and GaN, and no gate oxide or silicon nitride was checked.", "levels": "Passed in HSE06 and DD-r²SCAN, and missed in the other two. 55 of 57 were found, and missed by 0.13 eV on average (10% of the gap), and by up to 0.67. DD-r²SCAN's missed by 0.13, HISS's by 0.18 and r²SCAN's by 0.28. Differences within a host missed by 0.14 eV, which is 90% of their mean size, though those over 0.2 eV had the right sign in 93% of pairs. The only three in oxides (Ga₂O₃ and ZnO) were all about 0.4 eV too shallow (34 to 71% of their depth). HSE06's gaps of GaN and AlN are 8% too narrow, and the other hybrids' 5 to 16% too wide. Oxides' gaps may be further off.", "relaxation_energies": "Missed. 20 were too large by 0.17 eV on average (53% of the measured mean), as an offset and not a factor, and the other hybrids' were larger still. In GaN about 0.07 eV of that comes from how the measured ones are defined. Changes within a host were good to 28%, and those over 0.1 eV had the right sign in 96% of pairs. Ten phonon energies were 37% too low, largely as they leave out the ions beyond the cell.", "light": "Missed. All 16 energies were too low, by 0.45 eV on average (17%; DD-r²SCAN's missed by 12% and HISS's by 11%) and by up to 1.3 in ZnO, though changes over 0.2 eV within a host all had the right sign. Ten widths in GaN were within 11% on average, but their order was unreliable.", "cross_sections": "Missed badly. 30 of 44 got a value. The 16 that release under three times their relaxation energy were off by a median factor of 10, and by up to 10⁵. The other 14 were off by a median factor of about 6,000, and by up to 10¹⁰ or more, nearly all too low, as were all 7 at attractive centres.", "barriers": "Missed. The cross-sections' own had a value for only 11, which missed by 0.02 eV on average, or as much as their size. Of the 16 classical barriers on the curves, 8 were under 0.1 eV, and the rest were 0.12 to 2.3 eV. So a high barrier or a small cross-section here doesn't show that the real capture is slow."}, "known_error": "A random sample, of 69 levels of 25 defects, was repeated in HSE06 in a cell about twice as large, at one k-point. In gaps over 2 eV the levels moved by 0.3% of the gap on average, the relaxation energies by 1.5% of their mean and the barriers by 5% of theirs. In narrower gaps those were 1.3%, 7% and 27%, the last mostly in a few cases. Cross-sections typically moved under twofold, but at worst by over 10⁵ (in Ge). By the later, fuller set of those repeats, about one in nine distances between the minima, and one in seven Huang–Rhys factors, moved by 10% or more. Searching 26 crossings in all coordinates changed their barriers by about 20% of their mean, and lowered 5 by over 0.1 eV. In a small cell, VASP's HSE06 repeated 172 sums of the two relaxation energies to 0.3% of their mean in the wider gaps, and to 0.5% in the narrower. In one more it ended in another electronic state, and was 55% higher. A barrier that rests on an extended curve is rough. Searching 61 defects again, with three times the random moves, found a lower state at 7 of their 183 stable charges (4%).", "definitions": "Q is the mass-weighted distance along the straight line from the higher charge's minimum (x = 0) to the lower's (x = 1). A charge's relaxation energy is its energy at the other's structure above its own minimum. Its phonon energy is from the cell's curvature along Q about that minimum, and its Huang–Rhys factor counts the phonons in its relaxation. A barrier on the curves is the least classical energy at which the two states meet, with the carrier at its band's edge. Tunnelling or a crossing off the line can make a real activation energy far lower, and a repulsive centre's field adds to it. Marcus's is (released − λ)²/4λ, for the mean relaxation energy λ, where the two are within twofold. A capture is inverted if it releases more than the final charge's relaxation energy. Light's energies are vertical ones, between the level and that band's edge. They're given where they lie in the gap and both charges keep the carrier on the defect, and don't show that it glows. A width is at half height, for a Gaussian. It takes one vibration along the line for all those in the cell, and so is narrower than they would give wherever soft and stiff ones both take part. A cross-section is for direct capture by many phonons alone, into one final structure, and is the coefficient over √(3kT/m), with the density-of-states mass. It leaves out capture through excited or hydrogen-like states, other vibrations, Auger capture and light, so a real one can be far larger. The carrier is taken to be in its band, though many oxides trap holes by themselves. A host's atom between the sites, with an empty site beside it, has sometimes just swung aside by about 1 Å, with its bonds whole. A small v is a vacancy.", "notes_with_values_in_HSE06_unless_they_name_another_method": ["In this host HSE06 traps a hole with no defect, about 0.24 eV from its band's edge. So a defect binds one only by as much as its level is deeper than that."], "band_gap_eV": {"HSE06": 4.21, "DD-r²SCAN": 5.54, "HISS": 5.39, "r²SCAN": 3.02}, "level_above_valence_band_eV": {"HSE06": 1.29, "DD-r²SCAN": 1.53, "HISS": 1.43, "r²SCAN": 1.11}, "distance_between_the_minima_u½Å": {"HSE06": 1.83, "DD-r²SCAN": 1.75, "HISS": 1.88, "r²SCAN": 1.78}, "longest_move_of_an_atom_Å": {"HSE06": 0.18, "DD-r²SCAN": 0.17, "HISS": 0.19, "r²SCAN": 0.18}, "part_of_each_relaxation_energy_from_ions_beyond_the_cell_eV": 0.3, "states": [{"charge": 0, "net_spin_μB": 4, "structure_in_HSE06": "One Ca lies on a 6-fold site of Ga, with 6 O at 2.15 to 2.32 Å. One Fe lies on a 6-fold site of Ga, with 6 O at 1.77 to 2.11 Å. Those two atoms are 3.12 Å apart.", "relaxation_energy_eV": {"HSE06": 0.98, "DD-r²SCAN": 0.93, "HISS": 1.04, "r²SCAN": 0.88}, "phonon_energy_meV": {"HSE06": 45, "DD-r²SCAN": 45, "HISS": 47, "r²SCAN": 44}, "Huang_Rhys_factor": {"HSE06": 19.0, "DD-r²SCAN": 18.0, "HISS": 20.0, "r²SCAN": 17.0}}, {"charge": -1, "net_spin_μB": 5, "structure_in_HSE06": "One Ca lies on a 6-fold site of Ga, with 6 O at 2.16 to 2.31 Å. One Fe lies on a 6-fold site of Ga, with 6 O at 1.88 to 2.13 Å. Those two atoms are 3.08 Å apart.", "relaxation_energy_eV": {"HSE06": 1.18, "DD-r²SCAN": 1.16, "HISS": 1.31, "r²SCAN": 1.06}, "phonon_energy_meV": {"HSE06": 45, "DD-r²SCAN": 47, "HISS": 46, "r²SCAN": 43}, "Huang_Rhys_factor": {"HSE06": 24.0, "DD-r²SCAN": 22.0, "HISS": 25.0, "r²SCAN": 22.0}}], "electron_capture": {"reaction": "Ca_Ga–Fe_Ga(0) + e⁻ → Ca_Ga–Fe_Ga(-1)", "centre": "neutral", "energy_released_eV": {"HSE06": 2.92, "DD-r²SCAN": 4.02, "HISS": 3.96, "r²SCAN": 1.91}, "Marcus's_barrier_eV": {"HSE06": 0.79, "DD-r²SCAN": 2.11, "HISS": 1.66, "r²SCAN": 0.23}, "emitted_light_eV": {"HSE06": 1.74, "DD-r²SCAN": 2.85, "HISS": 2.66, "r²SCAN": 0.85}, "its_width_at_0_K_eV": {"HSE06": 0.63, "DD-r²SCAN": 0.64, "HISS": 0.67, "r²SCAN": 0.59}, "absorbed_light_that_frees_the_carrier_eV": {"HSE06": 3.9, "DD-r²SCAN": 4.94, "HISS": 5.0, "r²SCAN": 2.79}, "direct_multiphonon_cross_section_at_300_K_cm²": {"HSE06": 7.9e-21, "DD-r²SCAN": "under 1e-24", "HISS": "under 1e-24", "r²SCAN": 2.6e-17}, "in_HSE06": {"coupling_eV_per_u½Å": 0.015, "coupling_taken_at": "Ca_Ga–Fe_Ga(-1)", "Sommerfeld_factor_at_300_K": 1.0, "coefficient_at_300_K_cm³_per_s": 1.8e-13, "cross_section_cm²": {"150 K": 1.8e-21, "450 K": 4.6e-20}, "its_activation_energy_near_300_K_eV": 0.1}}, "hole_capture": {"reaction": "Ca_Ga–Fe_Ga(-1) + h⁺ → Ca_Ga–Fe_Ga(0)", "centre": "attractive", "energy_released_eV": {"HSE06": 1.29, "DD-r²SCAN": 1.53, "HISS": 1.43, "r²SCAN": 1.11}, "barrier_rests_on_an_extended_curve_in": "HSE06, DD-r²SCAN and r²SCAN", "barrier_on_the_curves_eV": {"HSE06": 0.03, "HISS": 0.05, "r²SCAN": 0.02}, "Marcus's_barrier_eV": {"HSE06": 0.01, "DD-r²SCAN": 0.06, "HISS": 0.01, "r²SCAN": 0.01}, "emitted_light_eV": {"HSE06": 0.31, "DD-r²SCAN": 0.6, "HISS": 0.39, "r²SCAN": 0.23}, "absorbed_light_that_frees_the_carrier_eV": {"HSE06": 2.47, "DD-r²SCAN": 2.69, "HISS": 2.73, "r²SCAN": 2.17}, "doubts_on_the_cross_section": "A value over 1.1e-14 cm² passes what s-wave scattering allows at 300 K, so it only shows that the capture is very fast.", "direct_multiphonon_cross_section_at_300_K_cm²": {"HSE06": 7.6e-14, "DD-r²SCAN": 1e-14, "HISS": 5.1e-14, "r²SCAN": 9.5e-14}, "its_range_among_the_hybrids_in_decades": 0.9, "in_HSE06": {"coupling_eV_per_u½Å": 0.018, "coupling_taken_at": "Ca_Ga–Fe_Ga(0)", "Sommerfeld_factor_at_300_K": 28.0, "coefficient_at_300_K_cm³_per_s": 4.6e-07, "cross_section_cm²": {"150 K": 1.4e-13, "450 K": 5.5e-14}, "its_activation_energy_near_300_K_eV": -0.02}}, "agreement_between_methods": {"the_level_lies": {"in the gap's lower half": "HSE06, DD-r²SCAN, HISS and r²SCAN"}, "the_lower_barrier_on_the_curves_is": {"the hole's": "HSE06, DD-r²SCAN, HISS and r²SCAN"}, "the_electron's_capture_is": {"inverted": "HSE06, DD-r²SCAN, HISS and r²SCAN"}, "the_hole's_capture_is": {"inverted": "HSE06, DD-r²SCAN, HISS and r²SCAN"}, "range_of_λ_among_the_hybrids_as_percent_of_its_mean": 11}, "atoms_in_HSE06": {"orbital_that_takes_the_carrier": "By Löwdin's projections at x = 0.5 and one k-point, which can make like atoms differ, it has 28% on Fe1 (mostly d), 21% on O1 (mostly p), 14% on O2 (mostly p), 14% on O3 (mostly p) and 10% on O4 (mostly p), and 1% on the half of the atoms that is furthest from the defect.", "bonds_and_near_distances_that_change_most_Å_from_0_to_-1": ["O3–Fe1 1.946 → 2.133", "O4–Fe1 1.951 → 2.069", "O1–Fe1 1.769 → 1.881", "O2–Fe1 1.870 → 1.976", "Ga1–O3 2.105 → 2.006", "Ga2–O4 2.050 → 1.968"], "columns": "atom | place at x = 0, in Å from the defect's middle | move to x = 1, in Å | moments at x = 0 and 1, in μB | Bader charges likewise", "nearest_atoms": ["Ca1 | 0.00 -1.56 -0.05 | 0.00 0.00 0.01 | 0.01 0.01 | 1.58 1.58", "Fe1 | 0.00 1.56 0.05 | 0.02 -0.04 -0.04 | 3.49 4.21 | 2.03 1.96", "O1 | 0.40 0.36 -1.19 | 0.09 -0.14 -0.08 | 0.11 0.19 | -1.15 -1.32", "O2 | 0.32 3.00 -1.09 | 0.05 0.09 -0.05 | 0.05 0.12 | -1.21 -1.33", "O3 | -0.16 2.97 1.38 | 0.03 0.11 0.07 | -0.01 0.07 | -1.26 -1.35", "O5 | -1.96 1.49 -0.32 | 0.02 -0.01 -0.01 | 0.13 0.10 | -1.31 -1.33", "O6 | 1.99 1.53 0.74 | -0.02 0.00 0.00 | 0.10 0.08 | -1.33 -1.34", "O9 | 2.08 -1.52 0.82 | 0.01 -0.03 0.02 | 0.00 0.00 | -1.37 -1.37", "Ga1 | 1.82 3.00 2.12 | -0.06 0.01 0.01 | 0.00 0.01 | 2.05 2.05", "Ga2 | 1.81 -0.02 2.12 | -0.05 -0.01 0.02 | 0.01 0.01 | 2.05 2.05"]}, "curves_in_HSE06": {"columns": "x | Q in u½Å | the cell's energy in eV above its own minimum, of Ca_Ga–Fe_Ga(0) | of Ca_Ga–Fe_Ga(-1). Brackets mark a point that the curve leaves out, as one charge's electrons are changing their state there or before it, and a dash one that wasn't obtained.", "points": ["-1.54 | -2.82 | 2.635 | (6.222)", "-1.18 | -2.16 | 1.430 | 4.823", "-0.81 | -1.48 | 0.627 | 3.189", "-0.43 | -0.78 | 0.162 | 1.899", "0.00 | 0.00 | 0.000 | 0.888", "0.25 | 0.46 | 0.049 | 0.486", "0.50 | 0.92 | 0.188 | 0.211", "0.75 | 1.37 | 0.403 | 0.051", "1.00 | 1.83 | 0.679 | 0.000", "1.41 | 2.58 | (1.143) | 0.130", "1.89 | 3.46 | – | 0.584", "2.39 | 4.38 | – | 1.384", "2.94 | 5.39 | – | 2.583"]}, "host_crystal": {"primitive_cell_Å": ["0.0000 3.0398 0.0000", "-1.3888 0.0000 5.6410", "6.1283 -1.5199 0.0022"], "supercell_matrix": [[-2, -2, -1], [-4, 1, 0], [1, -1, -2]], "nearest_image_Å": 12.6, "means_over_directions_in_r²SCAN": {"optical_permittivity": 3.78, "static_permittivity": 11.0, "mean_longitudinal_optical_phonon_meV": 80}, "masses_of_one_band_and_valley_in_HSE06": {"electron": {"density_of_states": 0.27, "harmonic_mean": 0.27}, "hole": {"density_of_states": 3.7, "harmonic_mean": 3.6}}}, "run_times": ["HSE06 relaxation and search for lower electronic states in our DFT code, 3 runs (170 atoms): 32 to 71 s each on one H100.", "HSE06 in our DFT code: both charges' relaxations, the points of both curves, and the searches for lower electronic states (170 atoms): 320 s on one H100.", "HSE06 relaxation of the perfect supercell, and band edges in the primitive cell, in our DFT code (170 atoms): 19 s on one H200.", "HSE06 electron–phonon couplings with the band edges in our DFT code (170 atoms): 216 s on one H100.", "DD-r²SCAN in our DFT code: both charges' relaxations, the points of both curves, and the searches for lower electronic states (170 atoms): 379 s on one H100.", "DD-r²SCAN relaxation of the perfect supercell, and band edges in the primitive cell, in our DFT code (170 atoms): 17 s on one H200.", "HISS in our DFT code: both charges' relaxations, the points of both curves, and the searches for lower electronic states (170 atoms): 359 s on one H100.", "HISS relaxation of the perfect supercell, and band edges in the primitive cell, in our DFT code (170 atoms): 51 s on one H200.", "r²SCAN in our DFT code: both charges' relaxations, the points of both curves, and the searches for lower electronic states (170 atoms): 1,851 s on 32 vCPUs (AMD EPYC 9755).", "r²SCAN relaxation of the perfect supercell, and band edges in the primitive cell, in our DFT code (170 atoms): 20 s on 32 vCPUs (AMD EPYC)."]}